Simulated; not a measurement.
{"material": "Si₀.₂₁₈₇₅Ge₀.₇₈₁₂₅/Ge on Si₀.₂₁₈₇₅Ge₀.₇₈₁₂₅(110)", "family": "junctions of silicon, germanium and tin", "design": {"substrate": "Si0.21875Ge0.78125", "face": "110", "first": "Si0.21875Ge0.78125", "second": "Ge"}, "junction": "Si₀.₂₁₈₇₅Ge₀.₇₈₁₂₅/Ge on Si₀.₂₁₈₇₅Ge₀.₇₈₁₂₅(110)", "substrate": "Si0.21875Ge0.78125", "face": "110", "method": "VASP. Each layer is strained to the substrate's lattice and relaxed in r²SCAN+rVV10. Its band edges are HSE06's, plus the shift that spin–orbit coupling gives the valence edge in r²SCAN. A superlattice of the two, relaxed in r²SCAN, lines them up. An alloy's conduction edge is the centre of its lowest unfolded valley. Its valence edge comes from the centre of its cell's three top levels, split again by the standard three-band formula, with its parents' calculated splitting under this strain and the cell's own strength of spin–orbit coupling.", "check_against_measurements": {"summary": "Against 19 measured junctions on (001), the barrier for holes missed by 0.10 eV on average, which passed narrowly. Most were measured by only one laboratory each, 17 have pure silicon as one side, and only three differ in tin, by up to 10%. The four barriers for electrons all join silicon to alloys with at most 35% germanium, so those in germanium-rich or tin alloys are unchecked, as are junctions of germanium with its tin alloys, the (110) face and the gaps.", "properties": {"barrier for holes": {"bar": "met", "least_change_taken_as_resolved": "0.2 eV"}, "barrier for electrons": {"bar": "missed, with only four measured junctions against the six needed, though those were 0.05 eV off on average", "least_change_taken_as_resolved": "0.2 eV"}}}, "limits": "The atoms are at rest and the interfaces abrupt. Each layer is taken as coherent and uniform, whether or not it could be grown so. This method's gaps are mostly too small, by up to about 0.3 eV in cubic III–V compounds, 0.5 in cubic II–VI ones and 0.9 in ZnO, so it can close a narrow gap that is really open. Against the centre of the top levels in cells of 256 atoms, in r²SCAN without spin–orbit coupling, an alloy's valence edge was mostly within 0.04 eV, but up to 0.12 too low in alloys of very unlike anions, whose highest, partly localised level lay up to 0.18 above it. The small cell also mixes the valleys, so the conduction edge can lie 0.3 eV above the cell's lowest level, and is then uncertain by about 0.1.", "definition": "A barrier is the step in energy that a carrier meets in passing from the first layer into the second, as the mean of the superlattice's two interfaces. For electrons it is the second layer's conduction edge less the first's, and for holes the first layer's valence edge less the second's.", "barriers_eV": {"HSE06": {"electrons": -0.066, "holes": -0.216}, "HSE06 with spin–orbit coupling": {"electrons": -0.066, "holes": -0.228}}, "alignment_as_calculated": "of type I, with both carriers in the second layer, though its smaller barrier is near enough to zero for the method's error to change the type", "first_layer": {"material": "Si0.21875Ge0.78125", "cell": "one special quasirandom structure of 32 atoms", "unstrained_a_by_Vegards_law_A": 5.602, "mean_strain_in_plane_percent": 0.0, "strain_along_growth_axis_percent": -0.13, "mean_tensile_stress_in_plane_GPa": 0.2, "mean_bond_lengths_A": {"Ge–Ge": 2.442, "Si–Ge": 2.402, "Si–Si": 2.371}, "band_gap_eV": {"HSE06": 1.028, "HSE06 with spin–orbit coupling": 0.948}, "HSE06_valleys_above_conduction_edge_eV": {"Δ": [0.01, 0.01, 0.0], "L": [0.06, 0.04, 0.06, 0.04], "X": [0.13, 0.13, 0.09], "Γ": [0.57]}, "splitting_of_top_two_valence_bands_from_its_parents_under_this_strain_eV": 0.0, "small_cells_own_highest_level_above_the_valence_edge_eV": 0.009, "structure_before_relaxing": {"cell_A": [[7.922, 0.0, 0.0], [0.0, 11.204, 0.0], [0.0, 0.0, 7.922]], "symbols": ["Ge", "Si", "Ge", "Si", "Si", "Si", "Ge", "Ge", "Ge", "Si", "Ge", "Si", "Ge", "Ge", "Ge", "Ge", "Ge", "Ge", "Si", "Ge", "Ge", "Ge", "Ge", "Ge", "Ge", "Ge", "Ge", "Ge", "Ge", "Ge", "Ge", "Ge"], "positions_A": [[0.0, 0.0, 0.99], [0.0, 1.4, 2.971], [1.981, 2.801, 2.971], [1.981, 4.202, 0.99], [0.0, 0.0, 4.952], [0.0, 1.4, 6.932], [1.981, 2.801, 6.932], [1.981, 4.202, 4.952], [0.0, 5.602, 0.99], [0.0, 7.002, 2.971], [1.981, 8.403, 2.971], [1.981, 9.804, 0.99], [0.0, 5.602, 4.952], [0.0, 7.002, 6.932], [1.981, 8.403, 6.932], [1.981, 9.804, 4.952], [3.961, 0.0, 0.99], [3.961, 1.4, 2.971], [5.942, 2.801, 2.971], [5.942, 4.202, 0.99], [3.961, 0.0, 4.952], [3.961, 1.4, 6.932], [5.942, 2.801, 6.932], [5.942, 4.202, 4.952], [3.961, 5.602, 0.99], [3.961, 7.002, 2.971], [5.942, 8.403, 2.971], [5.942, 9.804, 0.99], [3.961, 5.602, 4.952], [3.961, 7.002, 6.932], [5.942, 8.403, 6.932], [5.942, 9.804, 4.952]]}, "structure_after_relaxing": {"cell_A": [[7.922, 0.0, 0.0], [0.0, 11.204, 0.0], [0.0, 0.0, 7.912]], "symbols": ["Ge", "Si", "Ge", "Si", "Si", "Si", "Ge", "Ge", "Ge", "Si", "Ge", "Si", "Ge", "Ge", "Ge", "Ge", "Ge", "Ge", "Si", "Ge", "Ge", "Ge", "Ge", "Ge", "Ge", "Ge", "Ge", "Ge", "Ge", "Ge", "Ge", "Ge"], "positions_A": [[0.023, 0.028, 0.992], [-0.016, 1.402, 2.984], [1.95, 2.795, 2.945], [1.964, 4.19, 0.994], [0.001, 0.054, 4.942], [0.007, 1.381, 6.906], [1.944, 2.802, 6.946], [1.969, 4.197, 4.941], [0.024, 5.596, 1.02], [0.008, 7.004, 2.958], [1.945, 8.415, 2.944], [1.967, 9.816, 0.998], [0.002, 5.625, 4.913], [0.004, 6.997, 6.931], [1.971, 8.438, 6.946], [1.942, 9.839, 4.937], [3.938, -0.024, 0.998], [3.981, 1.423, 2.96], [5.973, 2.768, 2.966], [5.96, 4.168, 1.019], [3.96, 0.005, 4.937], [3.952, 1.401, 6.932], [5.977, 2.772, 6.924], [5.956, 4.174, 4.914], [3.939, 5.559, 0.993], [3.952, 7.008, 2.963], [5.975, 8.386, 2.966], [5.955, 9.809, 0.993], [3.962, 5.589, 4.941], [3.956, 7.002, 6.928], [5.95, 8.407, 6.924], [5.98, 9.832, 4.941]]}}, "second_layer": {"material": "Ge", "cell": "four atoms", "unstrained_a_by_Vegards_law_A": 5.65, "mean_strain_in_plane_percent": -0.85, "strain_along_growth_axis_percent": 0.4, "mean_tensile_stress_in_plane_GPa": -1.6, "mean_bond_lengths_A": {"Ge–Ge": 2.436}, "band_gap_eV": {"HSE06": 0.747, "HSE06 with spin–orbit coupling": 0.654}, "HSE06_valleys_above_conduction_edge_eV": {"L": [0.15, 0.15, 0.0, 0.0], "Δ": [0.27, 0.27, 0.19], "Γ": [0.24], "X": [0.46, 0.46, 0.31]}, "r2SCAN_splitting_of_top_two_valence_bands_eV": 0.064, "structure_before_relaxing": {"cell_A": [[3.961, 0.0, 0.0], [0.0, 5.602, 0.0], [0.0, 0.0, 4.016]], "symbols": ["Ge", "Ge", "Ge", "Ge"], "positions_A": [[0.0, 0.0, 1.004], [0.0, 1.4, 3.012], [1.981, 2.801, 3.012], [1.981, 4.202, 1.004]]}, "structure_after_relaxing": {"cell_A": [[3.961, 0.0, 0.0], [0.0, 5.602, 0.0], [0.0, 0.0, 4.011]], "symbols": ["Ge", "Ge", "Ge", "Ge"], "positions_A": [[-0.0, 0.005, 1.003], [0.0, 1.396, 3.008], [1.981, 2.806, 3.008], [1.981, 4.197, 1.003]]}}, "superlattice_before_relaxing": {"cell_A": [[7.922, 0.0, 0.0], [0.0, 11.204, 0.0], [0.0, 0.0, 31.869]], "symbols": ["Ge", "Si", "Ge", "Si", "Si", "Si", "Ge", "Ge", "Ge", "Si", "Ge", "Si", "Ge", "Ge", "Ge", "Ge", "Ge", "Ge", "Si", "Ge", "Ge", "Ge", "Ge", "Ge", "Ge", "Ge", "Ge", "Ge", "Ge", "Ge", "Ge", "Ge", "Ge", "Si", "Ge", "Si", "Si", "Si", "Ge", "Ge", "Ge", "Si", "Ge", "Si", "Ge", "Ge", "Ge", "Ge", "Ge", "Ge", "Si", "Ge", "Ge", "Ge", "Ge", "Ge", "Ge", "Ge", "Ge", "Ge", "Ge", "Ge", "Ge", "Ge", "Ge", "Ge", "Ge", "Ge", "Ge", "Ge", "Ge", "Ge", "Ge", "Ge", "Ge", "Ge", "Ge", "Ge", "Ge", "Ge", "Ge", "Ge", "Ge", "Ge", "Ge", "Ge", "Ge", "Ge", "Ge", "Ge", "Ge", "Ge", "Ge", "Ge", "Ge", "Ge", "Ge", "Ge", "Ge", "Ge", "Ge", "Ge", "Ge", "Ge", "Ge", "Ge", "Ge", "Ge", "Ge", "Ge", "Ge", "Ge", "Ge", "Ge", "Ge", "Ge", "Ge", "Ge", "Ge", "Ge", "Ge", "Ge", "Ge", "Ge", "Ge", "Ge", "Ge", "Ge"], "positions_A": [[0.023, 0.028, 0.992], [7.906, 1.402, 2.984], [1.95, 2.795, 2.945], [1.964, 4.19, 0.994], [0.001, 0.054, 4.942], [0.007, 1.381, 6.906], [1.944, 2.802, 6.946], [1.969, 4.197, 4.941], [0.024, 5.596, 1.02], [0.008, 7.004, 2.958], [1.945, 8.415, 2.944], [1.967, 9.816, 0.998], [0.002, 5.625, 4.913], [0.004, 6.997, 6.931], [1.971, 8.438, 6.946], [1.942, 9.839, 4.937], [3.938, 11.18, 0.998], [3.981, 1.423, 2.96], [5.973, 2.768, 2.966], [5.96, 4.168, 1.019], [3.96, 0.005, 4.937], [3.952, 1.401, 6.932], [5.977, 2.772, 6.924], [5.956, 4.174, 4.914], [3.939, 5.559, 0.993], [3.952, 7.008, 2.963], [5.975, 8.386, 2.966], [5.955, 9.809, 0.993], [3.962, 5.589, 4.941], [3.956, 7.002, 6.928], [5.95, 8.407, 6.924], [5.98, 9.832, 4.941], [0.023, 0.028, 8.905], [7.906, 1.402, 10.897], [1.95, 2.795, 10.857], [1.964, 4.19, 8.907], [0.001, 0.054, 12.854], [0.007, 1.381, 14.818], [1.944, 2.802, 14.859], [1.969, 4.197, 12.853], [0.024, 5.596, 8.932], [0.008, 7.004, 10.871], [1.945, 8.415, 10.857], [1.967, 9.816, 8.91], [0.002, 5.625, 12.825], [0.004, 6.997, 14.843], [1.971, 8.438, 14.859], [1.942, 9.839, 12.85], [3.938, 11.18, 8.911], [3.981, 1.423, 10.872], [5.973, 2.768, 10.878], [5.96, 4.168, 8.931], [3.96, 0.005, 12.85], [3.952, 1.401, 14.844], [5.977, 2.772, 14.836], [5.956, 4.174, 12.826], [3.939, 5.559, 8.906], [3.952, 7.008, 10.875], [5.975, 8.386, 10.878], [5.955, 9.809, 8.905], [3.962, 5.589, 12.853], [3.956, 7.002, 14.84], [5.95, 8.407, 14.836], [5.98, 9.832, 12.854], [7.922, 0.005, 16.827], [7.922, 1.396, 18.833], [1.981, 2.806, 18.833], [1.981, 4.197, 16.827], [7.922, 0.005, 20.839], [7.922, 1.396, 22.844], [1.981, 2.806, 22.844], [1.981, 4.197, 20.839], [7.922, 0.005, 24.85], [7.922, 1.396, 26.855], [1.981, 2.806, 26.855], [1.981, 4.197, 24.85], [7.922, 0.005, 28.861], [7.922, 1.396, 30.867], [1.981, 2.806, 30.867], [1.981, 4.197, 28.861], [7.922, 5.607, 16.827], [7.922, 6.998, 18.833], [1.981, 8.408, 18.833], [1.981, 9.799, 16.827], [7.922, 5.607, 20.839], [7.922, 6.998, 22.844], [1.981, 8.408, 22.844], [1.981, 9.799, 20.839], [7.922, 5.607, 24.85], [7.922, 6.998, 26.855], [1.981, 8.408, 26.855], [1.981, 9.799, 24.85], [7.922, 5.607, 28.861], [7.922, 6.998, 30.867], [1.981, 8.408, 30.867], [1.981, 9.799, 28.861], [3.961, 0.005, 16.827], [3.961, 1.396, 18.833], [5.942, 2.806, 18.833], [5.942, 4.197, 16.827], [3.961, 0.005, 20.839], [3.961, 1.396, 22.844], [5.942, 2.806, 22.844], [5.942, 4.197, 20.839], [3.961, 0.005, 24.85], [3.961, 1.396, 26.855], [5.942, 2.806, 26.855], [5.942, 4.197, 24.85], [3.961, 0.005, 28.861], [3.961, 1.396, 30.867], [5.942, 2.806, 30.867], [5.942, 4.197, 28.861], [3.961, 5.607, 16.827], [3.961, 6.998, 18.833], [5.942, 8.408, 18.833], [5.942, 9.799, 16.827], [3.961, 5.607, 20.839], [3.961, 6.998, 22.844], [5.942, 8.408, 22.844], [5.942, 9.799, 20.839], [3.961, 5.607, 24.85], [3.961, 6.998, 26.855], [5.942, 8.408, 26.855], [5.942, 9.799, 24.85], [3.961, 5.607, 28.861], [3.961, 6.998, 30.867], [5.942, 8.408, 30.867], [5.942, 9.799, 28.861]]}, "superlattice_after_relaxing": {"cell_A": [[7.922, 0.0, 0.0], [0.0, 11.204, 0.0], [0.0, 0.0, 31.869]], "symbols": ["Ge", "Si", "Ge", "Si", "Si", "Si", "Ge", "Ge", "Ge", "Si", "Ge", "Si", "Ge", "Ge", "Ge", "Ge", "Ge", "Ge", "Si", "Ge", "Ge", "Ge", "Ge", "Ge", "Ge", "Ge", "Ge", "Ge", "Ge", "Ge", "Ge", "Ge", "Ge", "Si", "Ge", "Si", "Si", "Si", "Ge", "Ge", "Ge", "Si", "Ge", "Si", "Ge", "Ge", "Ge", "Ge", "Ge", "Ge", "Si", "Ge", "Ge", "Ge", "Ge", "Ge", "Ge", "Ge", "Ge", "Ge", "Ge", "Ge", "Ge", "Ge", "Ge", "Ge", "Ge", "Ge", "Ge", "Ge", "Ge", "Ge", "Ge", "Ge", "Ge", "Ge", "Ge", "Ge", "Ge", "Ge", "Ge", "Ge", "Ge", "Ge", "Ge", "Ge", "Ge", "Ge", "Ge", "Ge", "Ge", "Ge", "Ge", "Ge", "Ge", "Ge", "Ge", "Ge", "Ge", "Ge", "Ge", "Ge", "Ge", "Ge", "Ge", "Ge", "Ge", "Ge", "Ge", "Ge", "Ge", "Ge", "Ge", "Ge", "Ge", "Ge", "Ge", "Ge", "Ge", "Ge", "Ge", "Ge", "Ge", "Ge", "Ge", "Ge", "Ge", "Ge"], "positions_A": [[0.024, 0.007, 1.032], [7.906, 1.398, 3.0], [1.949, 2.79, 2.936], [1.97, 4.196, 0.994], [0.001, 0.055, 4.95], [0.007, 1.378, 6.908], [1.943, 2.798, 6.94], [1.969, 4.192, 4.933], [0.025, 5.596, 1.012], [0.009, 7.001, 2.952], [1.945, 8.413, 2.942], [1.97, 9.81, 0.996], [0.002, 5.622, 4.907], [0.006, 6.995, 6.924], [1.972, 8.437, 6.939], [1.94, 9.839, 4.931], [3.938, 11.177, 0.986], [3.983, 1.422, 2.948], [5.975, 2.764, 2.964], [5.956, 4.172, 1.025], [3.961, 0.004, 4.927], [3.953, 1.398, 6.925], [5.978, 2.769, 6.919], [5.957, 4.17, 4.91], [3.939, 5.562, 1.001], [3.952, 7.011, 2.965], [5.977, 8.382, 2.961], [5.953, 9.801, 0.983], [3.962, 5.584, 4.937], [3.956, 6.999, 6.923], [5.95, 8.406, 6.917], [5.983, 9.832, 4.935], [0.024, 0.025, 8.901], [7.906, 1.401, 10.885], [1.949, 2.794, 10.846], [1.965, 4.187, 8.897], [-0.003, 0.056, 12.837], [-0.002, 1.376, 14.798], [1.944, 2.775, 14.832], [1.967, 4.194, 12.844], [0.025, 5.593, 8.925], [0.009, 7.001, 10.863], [1.943, 8.415, 10.845], [1.967, 9.814, 8.901], [-0.002, 5.623, 12.818], [-0.004, 6.999, 14.833], [1.973, 8.417, 14.823], [1.938, 9.842, 12.835], [3.937, 11.177, 8.905], [3.981, 1.422, 10.867], [5.974, 2.763, 10.867], [5.96, 4.165, 8.925], [3.963, 0.0, 12.844], [3.962, 1.4, 14.838], [5.977, 2.78, 14.825], [5.958, 4.169, 12.811], [3.938, 5.557, 8.901], [3.95, 7.006, 10.871], [5.976, 8.38, 10.875], [5.955, 9.806, 8.902], [3.965, 5.581, 12.847], [3.964, 7.009, 14.824], [5.949, 8.421, 14.837], [5.983, 9.833, 12.845], [7.922, 0.027, 16.788], [7.922, 1.399, 18.817], [1.981, 2.81, 18.84], [1.975, 4.189, 16.828], [7.922, 0.006, 20.829], [7.922, 1.396, 22.842], [1.98, 2.808, 22.851], [1.98, 4.2, 20.846], [7.922, 0.009, 24.854], [7.922, 1.396, 26.868], [1.981, 2.806, 26.866], [1.979, 4.197, 24.859], [7.926, 0.004, 28.878], [7.933, 1.399, 30.886], [1.979, 2.832, 30.894], [1.982, 4.199, 28.871], [7.922, 5.607, 16.835], [7.921, 6.999, 18.839], [1.979, 8.411, 18.834], [1.976, 9.806, 16.83], [7.922, 5.61, 20.846], [7.922, 7.0, 22.852], [1.979, 8.411, 22.852], [1.98, 9.799, 20.843], [7.922, 5.609, 24.857], [7.921, 7.0, 26.864], [1.98, 8.409, 26.866], [1.98, 9.801, 24.859], [7.926, 5.609, 28.87], [7.931, 6.996, 30.877], [1.979, 8.431, 30.903], [1.983, 9.797, 28.876], [3.96, 0.008, 16.84], [3.96, 1.398, 18.844], [5.941, 2.81, 18.836], [5.947, 4.191, 16.823], [3.961, 0.006, 20.847], [3.96, 1.398, 22.85], [5.942, 2.807, 22.849], [5.941, 4.199, 20.844], [3.961, 0.007, 24.855], [3.962, 1.398, 26.86], [5.942, 2.81, 26.867], [5.942, 4.197, 24.857], [3.958, 0.011, 28.866], [3.951, 1.397, 30.872], [5.943, 2.797, 30.878], [5.94, 4.2, 28.877], [3.96, 5.602, 16.82], [3.961, 6.995, 18.83], [5.942, 8.411, 18.838], [5.945, 9.809, 16.838], [3.961, 5.611, 20.842], [3.961, 7.0, 22.849], [5.942, 8.41, 22.85], [5.941, 9.799, 20.845], [3.961, 5.608, 24.854], [3.962, 7.0, 26.859], [5.942, 8.414, 26.859], [5.942, 9.802, 24.853], [3.958, 5.615, 28.867], [3.953, 6.992, 30.883], [5.944, 8.396, 30.866], [5.94, 9.799, 28.869]]}, "run_times": ["r²SCAN+rVV10 relaxation of a strained layer in VASP, 2 runs (4 to 32 atoms): 190 to 1,638 s each on 16 vCPUs (AMD EPYC).", "r²SCAN and HSE06 levels of a strained layer in VASP, 2 runs (4 to 32 atoms): 335 to 3,127 s each on 16 vCPUs (AMD EPYC).", "r²SCAN levels of a strained layer, without and with spin–orbit coupling, in VASP, 2 runs (4 to 32 atoms): 60 to 905 s each on 16 vCPUs (AMD EPYC).", "r²SCAN relaxation of the superlattice in VASP (128 atoms): 2,408 s on 60 vCPUs (AMD EPYC)."]}